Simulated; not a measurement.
{"formula": "RhCu5", "space_group": "Cmmm", "property": "electric field gradients and quadrupole couplings", "method": {"name": "r²SCAN", "program": "dft", "known_error": "In our tests on 74 crystals, 83 quadrupole couplings of various elements lay typically 10% from the measured ones, and within 25% four times in five, though small ones can be far off."}, "notes": ["The gradients are for atoms at rest. Vzz is the tensor's principal value of largest size. A coupling is the size of eQVzz/h, for the isotope's tabulated quadrupole moment Q (Stone, IAEA, INDC(NDS)-0833, 2021). A site's number counts its element's sites in the structure's order."], "caution": "Some of these results are doubtful; see the notes after them.", "values": {"sites": {"Rh": {"Vzz_1e21_V_per_m2": -2.52, "asymmetry": 0.22}, "Cu1": {"Vzz_1e21_V_per_m2": 2.55, "asymmetry": 0.06, "Vzz_axis": "along b", "isotope": "63Cu", "quadrupole_coupling_size_MHz": 13.6, "highest_NQR_line_MHz": 6.79}, "Cu2": {"Vzz_1e21_V_per_m2": 2.36, "asymmetry": 0.6, "Vzz_axis": "along c", "isotope": "63Cu", "quadrupole_coupling_size_MHz": 12.5, "highest_NQR_line_MHz": 6.63}, "Cu3": {"Vzz_1e21_V_per_m2": 1.53, "asymmetry": 0.79, "Vzz_axis": "along a", "isotope": "63Cu", "quadrupole_coupling_size_MHz": 8.13, "highest_NQR_line_MHz": 4.46}}}, "structure": {"cell": {"a": 3.695, "b": 10.633, "c": 3.635}, "sites": [["Rh", "2a", 0, 0, 0], ["Cu", "2c", 0.5, 0, 0.5], ["Cu", "4i", 0, 0.3305, 0], ["Cu", "4j", 0, 0.1695, 0.5]], "relaxed_in": "r²SCAN", "starting_structure": "a calculated one from the Alexandria database"}, "ground_state": {"method": "r²SCAN", "program": "dft", "energy_above_hull_meV_per_atom": 14, "magnetic_order": "none"}, "notes_on_the_results": {"notes": ["By Löwdin's projections, Cu1's d orbitals hold 9.75 electrons, and dxy + dx²−y² − (dxz + dyz)/2 − dz² is −0.03, with z along the axis of Vzz; Cu2's d orbitals hold 9.78 electrons, and dxy + dx²−y² − (dxz + dyz)/2 − dz² is 0.00, with z along the axis of Vzz; Cu3's d orbitals hold 9.78 electrons, and dxy + dx²−y² − (dxz + dyz)/2 − dz² is −0.01, with z along the axis of Vzz. These counts move charge from anions to cations, so they compare only between sites with like neighbours, and to about 0.03 electron. A positive imbalance makes Vzz more positive, but uneven p orbitals, which aren't counted, often outweigh it.", "At Rh, a coarser mesh of k-points may change the gradient by up to a quarter, or by 0.04 × 10²¹ V/m² where it is small."]}, "run_times": {"this_property": ["r²SCAN single point with electric field gradients (6 atoms, 5,760 k-points): 25 s on 16 vCPUs (AMD EPYC).", "r²SCAN single point with electric field gradients (6 atoms, 2,592 k-points): 42 s on 4 vCPUs (AMD EPYC).", "r²SCAN single point (6 atoms, 1,200 k-points): 26 s on 4 vCPUs (AMD EPYC).", "Together these used 11 vCPU-minutes."]}}